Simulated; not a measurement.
{"subject": "A step of wet etching: the Si–O bond of Si(OH)₃–OSiH₃, attacked in water by water, with no further water molecules", "context": "The cluster is a free molecule that stands for one site of SiO₂, with no lattice to hold it. The etchant is met in rinses and every aqueous bath. Clusters and etchants are crossed systematically, so this needn't be a workable etch, and one step's rate isn't a film's etch rate.", "cluster_smiles": "O[Si:1](O)(O)[O:2][SiH3]", "etchant_smiles": "[OH2:3]", "numbered_atoms": "1 is the centre, 2 leaves it, and 3 or an atom like it attacks. Protons on N, O, S and halogens are free to move, so the names are of the starting forms.", "total_charge": 0, "method": {"search": "A learned potential (OrbMol-v2), with a correction for the solvent that we fitted to DFT, searched at random for the complexes, intermediates and saddles, with protons passing directly or by way of the other molecules. It kept only paths on which the named etchant breaks the named bond, though a water may bind the centre too, and which leave the cluster's other bonds whole. So an attack by another of the molecules, on another bond or on a capping group may be faster. Most of that search ran on a quicker network that we taught to copy the potential, which then refined the lowest. All structures are closed shells, so no path by way of radicals, or of the solid's own electrons and holes, was searched.", "structures_and_vibrations": "B3LYP-D4 in PySCF, in a C-PCM continuum of water with SMD's radii (but at least 2 Å for metals), then converged the lowest candidates, followed each saddle downhill to both its ends by relaxations in short steps, and gave the vibrations, by differences of its forces. Its basis is def2-SVP on H to F, and def2-TZVP on heavier atoms without the main groups' f functions, with diffuse functions on N, chalcogens and halogens. Every structure, vibration and energy here is from DFT or beyond. ", "energies": "Final energies are single points by PySCF, in the def2-TZVPD basis with density fitting, in SMD's continuum of water at 25 °C, with SMD18's radii for Br and I and at least 2 Å for each metal. Elements past Kr have def2's scalar-relativistic core potentials, and there is no other relativity, no spin–orbit coupling and no counterpoise correction. The second continuum is C-PCM, with 1.2 times the van der Waals radii (1.32 Å for H, and at least 2.4 Å for metals) and no surface tensions. The values in a vacuum are on the same structures. There most ions with two or more negative charges don't bind their last electrons, which only the basis holds in. CCSD(T) is a composite estimate of its basis limit in a vacuum, with ωB97M-V's solvation energy added: Hartree–Fock in quadruple zeta, MP2's correlation extrapolated from triple and quadruple zeta (both by PySCF), and Psi4's DLPNO-CCSD(T) less its local MP2 in triple zeta, with its normal cut-offs, but for a tight one on pairs and looser ones on triples. The bases are jun-cc-pV(n+d)Z for H, B to F and Al to Cl, cc-pwCVnZ for the d block, and aug-cc-pwCVnZ less its highest diffuse shell for the heavier p block, with core potentials from Cu on. The d block's outer cores and the heavier p block's d shells are correlated, and other cores are frozen. On 14 small reactions of ours, the local approximation was 0.014 eV (0.6% of their mean size) from canonical CCSD(T) on average, and at most 0.04 eV (3%), and bound every complex a little too weakly.", "charges_and_bond_orders": "Charges, Wiberg's bond orders (both in intrinsic atomic orbitals) and frontier levels are ωB97M-V's in SMD. Atoms are numbered by their lines in that point's own structure, and angles are in degrees.", "free_energies": "A free energy adds to each method's energy the zero-point and thermal terms of a rigid rotor and harmonic oscillator, with Grimme's free-rotor entropy for soft modes, at 1 mol/L. Each state is the lowest arrangement that was found for it, with no symmetry number or entropy of conformers, so values are for one bond. Changes of conformer and of hydrogen bonds, the moves of protons away from an intermediate's centre or within the reactants' and products' complexes, and a metal's uptake of water are all taken to be fast.", "barriers_and_rates": "The barrier is the largest rise in free energy along the path, from the separate reactants, their complex, or any intermediate that is reached before that rise's top. B3LYP-D4, with estimated thermal terms, judges which minima off the path are so reached. But where such a minimum seemed deep enough to raise the barrier, and its way in lay within about 30 kJ/mol of that top, ωB97M-V at 25 °C settles it for all methods. Every method's barrier is along the path that is lowest by ωB97M-V, which needn't be its own lowest. Rates are Eyring's, with no tunnelling or recrossing. The continuum is that of pure water at 25 °C at every temperature, which is a rough stand-in for a hot or concentrated bath, and its own entropy is counted in the energy. Bringing molecules together costs a gas's entropy here, so a barrier from the separate reactants probably grows too fast with temperature, by roughly 15 kJ/mol in 100 K, and these rates give no reliable activation energy."}, "known_errors": "These calculations missed their check against measurements, in every method. On 31 measured rates of molecules in water, ωB97M-V's barriers are 13 kJ/mol (17%) off on average, which is over a hundredfold in rate. It orders 49 of 53 clearly different pairs of molecules' rates rightly, but its differences are about as far off as the measured ones are large. Against 19 etch rates of Si, Ge and their compounds, each taken as one site's barrier, it's 27 kJ/mol (30%) off, and orders only 16 of 21 clear pairs rightly, so it doesn't predict selectivities. Its 22 activation energies are 30 kJ/mol (51%) too low on average. No molecule tested an oxidation, fluoride's attack on Si, or any bond of Si or Ge but Si–O, and nothing tested HfO₂, ZrO₂, a low-k film or any III–V compound but AlN. For Si–O bonds, ωB97M-V's barriers are 13 kJ/mol (19%) too high on average for four methylsiloxanes with H₃O⁺ and OH⁻, but 30 (30%) too low against six etch rates of silica. In our own tests, three new searches in place of the one, with an earlier and less thorough way of following them up, moved 102 barriers by 4 kJ/mol (6%) on average, 13 of them by over 10, and by at most 26. Converging and vibrating the structures again in a triple-zeta basis on every atom moved 21 smaller cases' barriers by 1.2 kJ/mol (1.4%) on average, and by at most 4. The forces leave out the grid's response. Adding it, on a finer grid, moved 34 structures' free energies by 0.3 kJ/mol on average (0.4% of a typical barrier), and by at most 3.", "separate_reactants": {"about": "The zero of every level is the cluster alone at 1 mol/L, and the etchant together with its waters at 55.3 mol/L, each in the continuum.", "cluster": {"centre": "Si2", "centre's_charge": 1.97, "centre's_neighbours": [{"atoms": "Si2–O5", "group": "O(Si), which leaves", "length_ang": 1.618, "bond_order": 0.72, "charge": -1.03, "hydrogen_bonds_accepted": 0}, {"atoms": "Si2–O1", "group": "OH", "length_ang": 1.633, "bond_order": 0.75, "charge": -0.91, "hydrogen_bonds_accepted": 0, "angle_from_the_leaving_atom": 112}, {"atoms": "Si2–O3", "group": "OH", "length_ang": 1.638, "bond_order": 0.75, "charge": -0.92, "hydrogen_bonds_accepted": 0, "angle_from_the_leaving_atom": 105}, {"atoms": "Si2–O4", "group": "OH", "length_ang": 1.633, "bond_order": 0.75, "charge": -0.91, "hydrogen_bonds_accepted": 0, "angle_from_the_leaving_atom": 112}], "highest_filled_eV": -11.136, "lowest_empty_eV": 0.59}, "etchant_with_its_waters": {"molecules": "H₂O", "highest_filled_eV": -11.678}}, "mechanism": "associative: the centre takes a new group, and the bond breaks afterwards", "lowest_path_found": [{"point": "the reactants' complex", "molecules": "Si₂H₆O₄ + H₂O", "free_energy_at_25_C_kJ_per_mol": {"ωB97M-V": 8.9, "PBE0-D3(BJ)": 5.9, "r²SCAN-D4": 5.9, "LC-ωPBE-D3(BJ)": 9.9, "CCSD(T)": 10.2, "ωB97M-V in C-PCM": 9.3}, "energy_without_thermal_terms_by_ωB97M-V_kJ_per_mol": -21.6, "centre": "Si2", "centre's_charge": 1.95, "centre's_neighbours": [{"atoms": "Si2–O5", "group": "O(Si), which leaves", "length_ang": 1.624, "bond_order": 0.71, "charge": -1.03, "hydrogen_bonds_accepted": 0}, {"atoms": "Si2–O1", "group": "OH", "length_ang": 1.643, "bond_order": 0.74, "charge": -0.92, "hydrogen_bonds_accepted": 0, "angle_from_the_leaving_atom": 104}, {"atoms": "Si2–O3", "group": "OH", "length_ang": 1.636, "bond_order": 0.75, "charge": -0.91, "hydrogen_bonds_accepted": 0, "angle_from_the_leaving_atom": 111}, {"atoms": "Si2–O4", "group": "OH", "length_ang": 1.623, "bond_order": 0.78, "charge": -0.94, "hydrogen_bonds_accepted": 0, "angle_from_the_leaving_atom": 112}]}, {"point": "saddle 1", "what": "Between the two ends of its descents, Si2–O7 forms.", "unstable_mode_per_cm": "74i", "that_mode_mostly_changes": ["Si2–O7"], "free_energy_at_25_C_kJ_per_mol": {"ωB97M-V": 101.3, "PBE0-D3(BJ)": 104.7, "r²SCAN-D4": 100.1, "LC-ωPBE-D3(BJ)": 104.8, "CCSD(T)": 106.5, "ωB97M-V in C-PCM": 104.8}, "energy_without_thermal_terms_by_ωB97M-V_kJ_per_mol": 56.9, "centre": "Si2", "centre's_charge": 1.9, "centre's_neighbours": [{"atoms": "Si2–O5", "group": "O(Si), which leaves", "length_ang": 1.702, "bond_order": 0.61, "charge": -1.04, "hydrogen_bonds_accepted": 0}, {"atoms": "Si2–O1", "group": "OH", "length_ang": 1.666, "bond_order": 0.7, "charge": -0.92, "hydrogen_bonds_accepted": 0, "angle_from_the_leaving_atom": 96}, {"atoms": "Si2–O3", "group": "OH", "length_ang": 1.685, "bond_order": 0.7, "charge": -0.92, "hydrogen_bonds_accepted": 0, "angle_from_the_leaving_atom": 94}, {"atoms": "Si2–O4", "group": "OH", "length_ang": 1.705, "bond_order": 0.66, "charge": -0.94, "hydrogen_bonds_accepted": 0, "angle_from_the_leaving_atom": 158}, {"atoms": "Si2–O7", "group": "OH₂", "length_ang": 1.932, "bond_order": 0.37, "charge": -0.67, "hydrogen_bonds_accepted": 0, "angle_from_the_leaving_atom": 82}]}, {"point": "intermediate 1", "what": "an adduct", "molecules": "Si₂H₈O₅", "free_energy_at_25_C_kJ_per_mol": {"ωB97M-V": 96.8, "PBE0-D3(BJ)": 100.0, "r²SCAN-D4": 95.2, "LC-ωPBE-D3(BJ)": 100.0, "CCSD(T)": 101.5, "ωB97M-V in C-PCM": 101.6}, "energy_without_thermal_terms_by_ωB97M-V_kJ_per_mol": 53.9, "centre": "Si2", "centre's_charge": 1.9, "centre's_neighbours": [{"atoms": "Si2–O5", "group": "O(Si), which leaves", "length_ang": 1.718, "bond_order": 0.59, "charge": -1.05, "hydrogen_bonds_accepted": 0}, {"atoms": "Si2–O1", "group": "OH", "length_ang": 1.672, "bond_order": 0.72, "charge": -0.92, "hydrogen_bonds_accepted": 0, "angle_from_the_leaving_atom": 94}, {"atoms": "Si2–O3", "group": "OH", "length_ang": 1.672, "bond_order": 0.71, "charge": -0.91, "hydrogen_bonds_accepted": 0, "angle_from_the_leaving_atom": 92}, {"atoms": "Si2–O4", "group": "OH", "length_ang": 1.717, "bond_order": 0.63, "charge": -0.95, "hydrogen_bonds_accepted": 0, "angle_from_the_leaving_atom": 168}, {"atoms": "Si2–O7", "group": "OH₂", "length_ang": 1.872, "bond_order": 0.4, "charge": -0.66, "hydrogen_bonds_accepted": 0, "angle_from_the_leaving_atom": 83}]}, {"point": "saddle 2", "what": "Between the two ends of its descents, Si2–O5 breaks and H14 moves from O7 to O5.", "unstable_mode_per_cm": "1239i", "that_mode_mostly_changes": ["O5–H14", "O7–H14"], "free_energy_at_25_C_kJ_per_mol": {"ωB97M-V": 143.0, "PBE0-D3(BJ)": 139.4, "r²SCAN-D4": 133.9, "LC-ωPBE-D3(BJ)": 142.9, "CCSD(T)": 152.6, "ωB97M-V in C-PCM": 142.0}, "energy_without_thermal_terms_by_ωB97M-V_kJ_per_mol": 110.6, "centre": "Si2", "centre's_charge": 1.91, "centre's_neighbours": [{"atoms": "Si2–O5", "group": "O(Si), which leaves", "length_ang": 1.966, "bond_order": 0.36, "charge": -0.97, "hydrogen_bonds_accepted": 0}, {"atoms": "Si2–O1", "group": "OH", "length_ang": 1.65, "bond_order": 0.74, "charge": -0.91, "hydrogen_bonds_accepted": 0, "angle_from_the_leaving_atom": 90}, {"atoms": "Si2–O3", "group": "OH", "length_ang": 1.654, "bond_order": 0.73, "charge": -0.9, "hydrogen_bonds_accepted": 0, "angle_from_the_leaving_atom": 87}, {"atoms": "Si2–O4", "group": "OH", "length_ang": 1.682, "bond_order": 0.68, "charge": -0.94, "hydrogen_bonds_accepted": 0, "angle_from_the_leaving_atom": 167}, {"atoms": "Si2–O7", "group": "OH₂", "length_ang": 1.776, "bond_order": 0.51, "charge": -0.78, "hydrogen_bonds_accepted": 0, "angle_from_the_leaving_atom": 72}], "other_changing_bonds": [{"atoms": "O5–H14", "length_ang": 1.262, "bond_order": 0.35}, {"atoms": "O7–H14", "length_ang": 1.171, "bond_order": 0.44}]}, {"point": "the products' complex", "molecules": "SiH₄O₄ + SiH₄O", "free_energy_at_25_C_kJ_per_mol": {"ωB97M-V": 29.6, "PBE0-D3(BJ)": 27.4, "r²SCAN-D4": 26.7, "LC-ωPBE-D3(BJ)": 31.1, "CCSD(T)": 32.4, "ωB97M-V in C-PCM": 29.5}, "energy_without_thermal_terms_by_ωB97M-V_kJ_per_mol": -0.8, "centre": "Si2", "centre's_charge": 1.95, "centre's_neighbours": [{"atoms": "Si2–O5", "group": "OH(Si), which leaves", "length_ang": 3.662, "bond_order": 0, "charge": -0.88, "hydrogen_bonds_accepted": 1}, {"atoms": "Si2–O1", "group": "OH", "length_ang": 1.627, "bond_order": 0.77, "charge": -0.93, "hydrogen_bonds_accepted": 0}, {"atoms": "Si2–O3", "group": "OH", "length_ang": 1.638, "bond_order": 0.74, "charge": -0.92, "hydrogen_bonds_accepted": 0}, {"atoms": "Si2–O4", "group": "OH", "length_ang": 1.638, "bond_order": 0.75, "charge": -0.92, "hydrogen_bonds_accepted": 0}, {"atoms": "Si2–O7", "group": "OH", "length_ang": 1.638, "bond_order": 0.74, "charge": -0.92, "hydrogen_bonds_accepted": 0}]}], "barrier": {"at_25_C_kJ_per_mol": {"ωB97M-V": 143.0, "PBE0-D3(BJ)": 139.4, "r²SCAN-D4": 133.9, "LC-ωPBE-D3(BJ)": 142.9, "CCSD(T)": 152.6, "ωB97M-V in C-PCM": 142.0}, "range_over_the_methods_kJ_per_mol": 18.7, "that_range_as_percent_of_ωB97M-V's_barrier": 13, "by_ωB97M-V_it_runs": "from the separate reactants to saddle 2", "its_parts_by_ωB97M-V_kJ_per_mol": {"energy_in_a_vacuum": 93.0, "the_continuum": 17.6, "zero_point_energy": 2.9, "thermal_enthalpy": -5.4, "minus_T_times_entropy": 34.8}, "the_same_rise_by_the_structures'_B3LYP-D4_kJ_per_mol": 155.0}, "rates": [{"celsius": 25, "barrier_by_ωB97M-V_kJ_per_mol": 143.0, "log10_of_the_rate_per_second_in_pure_water": {"ωB97M-V": -12.3, "PBE0-D3(BJ)": -11.6, "r²SCAN-D4": -10.7, "LC-ωPBE-D3(BJ)": -12.2, "CCSD(T)": -13.9, "ωB97M-V in C-PCM": -12.1}}, {"celsius": 80, "barrier_by_ωB97M-V_kJ_per_mol": 149.1, "log10_of_the_rate_per_second_in_pure_water": {"ωB97M-V": -9.2, "PBE0-D3(BJ)": -8.7, "r²SCAN-D4": -7.8, "LC-ωPBE-D3(BJ)": -9.2, "CCSD(T)": -10.6, "ωB97M-V in C-PCM": -9.0}}, {"celsius": 160, "barrier_by_ωB97M-V_kJ_per_mol": 158.0, "log10_of_the_rate_per_second_in_pure_water": {"ωB97M-V": -6.1, "PBE0-D3(BJ)": -5.7, "r²SCAN-D4": -5.0, "LC-ωPBE-D3(BJ)": -6.1, "CCSD(T)": -7.3, "ωB97M-V in C-PCM": -6.0}}], "another_path": {"mechanism": "direct: no adduct of the new group was found to lie on the path", "points": ["the reactants' complex", {"point": "saddle 3", "what": "Between the two ends of its descents, Si2–O7 forms, Si2–O5 breaks and H15 moves from O7 to O5.", "unstable_mode_per_cm": "957i", "that_mode_mostly_changes": ["O5–H15", "O7–H15"], "free_energy_at_25_C_kJ_per_mol": {"ωB97M-V": 145.3, "PBE0-D3(BJ)": 141.0, "r²SCAN-D4": 136.2, "LC-ωPBE-D3(BJ)": 145.9, "CCSD(T)": 154.7, "ωB97M-V in C-PCM": 146.4}, "energy_without_thermal_terms_by_ωB97M-V_kJ_per_mol": 115.9, "centre": "Si2", "centre's_charge": 1.92, "centre's_neighbours": [{"atoms": "Si2–O5", "group": "O(Si), which leaves", "length_ang": 2.085, "bond_order": 0.31, "charge": -1.01, "hydrogen_bonds_accepted": 0}, {"atoms": "Si2–O1", "group": "OH", "length_ang": 1.642, "bond_order": 0.75, "charge": -0.9, "hydrogen_bonds_accepted": 0, "angle_from_the_leaving_atom": 90}, {"atoms": "Si2–O3", "group": "OH", "length_ang": 1.645, "bond_order": 0.75, "charge": -0.91, "hydrogen_bonds_accepted": 0, "angle_from_the_leaving_atom": 87}, {"atoms": "Si2–O4", "group": "OH", "length_ang": 1.667, "bond_order": 0.68, "charge": -0.94, "hydrogen_bonds_accepted": 0, "angle_from_the_leaving_atom": 162}, {"atoms": "Si2–O7", "group": "OH₂", "length_ang": 1.759, "bond_order": 0.51, "charge": -0.75, "hydrogen_bonds_accepted": 0, "angle_from_the_leaving_atom": 70}], "other_changing_bonds": [{"atoms": "O5–H15", "length_ang": 1.321, "bond_order": 0.3}, {"atoms": "O7–H15", "length_ang": 1.121, "bond_order": 0.49}]}, "the products' complex"], "barrier_at_25_C_kJ_per_mol": {"ωB97M-V": 145.3, "PBE0-D3(BJ)": 141.0, "r²SCAN-D4": 136.2, "LC-ωPBE-D3(BJ)": 145.9, "CCSD(T)": 154.7, "ωB97M-V in C-PCM": 146.4}}, "net_reaction": {"about": "That bond's reaction with the neutral reagent, between separate molecules in the continuum with no explicit water, each at 1 mol/L but for water, which is pure. Against eight measured equilibria, ωB97M-V's net reactions are 28 kJ/mol (109%) too favourable for the four in which HF replaces a borate's OH, and 6 (47%) off on average for the rest.", "smiles": "O + O[Si](O)(O)O[SiH3] >> O[SiH3] + O[Si](O)(O)O", "free_energy_at_25_C_kJ_per_mol": {"ωB97M-V": 4.7, "PBE0-D3(BJ)": 5.0, "r²SCAN-D4": 3.9, "LC-ωPBE-D3(BJ)": 6.6, "CCSD(T)": 7.1, "ωB97M-V in C-PCM": 5.4}, "energy_without_thermal_terms_by_ωB97M-V_kJ_per_mol": 17.2}, "other_saddles_or_held_points": {"about": "These are the structures' own B3LYP-D4 energies, with no thermal terms, above the reactants' complex. None is on the paths above.", "list": [{"between": ["the products' complex", "a side reaction's product"], "is_a_saddle": true, "energy_kJ_per_mol": 118.8, "changing_bonds_ang": ["O–Si 2.58", "Si–O 1.95"]}, {"between": ["the reactants' complex", "an adduct"], "is_a_saddle": true, "energy_kJ_per_mol": 149.3, "changing_bonds_ang": ["Si–O 1.87", "O–H 1.12", "O–H 1.35"]}]}, "starts_in_the_search": 12561, "series": ["Si–OSiH₃, with OH or F on the centre, in which what changes is the number of F groups on the centre", "Si–OSiH₃, with OH or OSiH₃ on the centre, in which what changes is the number of OSiH₃ groups on the centre", "Si(OH)₂–OSiH₃, with OH or O⁻ on the centre, in which what changes is the number of O⁻ groups on the centre", "Si(OH)₃ bound to another Si through O, in which what changes is the group that leaves", "Si–OSiH₃, with OH or CH₃ on the centre, in which what changes is the number of CH₃ groups on the centre", "Si–OSiH₃, with OH or H on the centre, in which what changes is the number of H groups on the centre", "Si–OSiH₃, with OH or NH₂ on the centre, in which what changes is the number of NH₂ groups on the centre", "Si(OH)₃ bound to SiH₃ through a bridge, in which what changes is the bridge", "Si(OH)₃–OSiH₃ with each etchant"], "structures_ang": {"the separate cluster": ["O -1.291 1.929 0.038", "Si -0.788 0.436 0.470", "O 0.247 0.451 1.739", "O -2.203 -0.311 0.795", "O 0.019 -0.307 -0.720", "Si 1.414 -0.958 -1.309", "H -0.630 2.605 -0.171", "H -0.037 0.858 2.571", "H -2.192 -1.245 1.052", "H 2.207 0.100 -1.977", "H 2.203 -1.549 -0.201", "H 1.050 -2.008 -2.287"], "the reactants' complex": ["O 0.292 1.792 1.055", "Si -0.906 0.854 0.435", "O -2.335 1.646 0.357", "O -1.245 -0.449 1.341", "O -0.379 0.454 -1.048", "Si 0.863 -0.009 -2.025", "O 0.553 -2.451 1.331", "H 0.200 2.124 1.961", "H -2.361 2.515 -0.069", "H -0.579 -1.187 1.362", "H 0.398 0.077 -3.427", "H 1.248 -1.406 -1.705", "H 2.030 0.883 -1.822", "H 0.863 -2.606 0.424", "H 1.357 -2.237 1.830"], "saddle 1": ["O -1.220 0.168 -1.142", "Si 0.138 0.718 -0.349", "O 1.562 0.750 -1.249", "O -0.061 2.404 -0.513", "O 0.523 -0.757 0.408", "Si -0.037 -2.294 0.400", "O -0.450 1.160 1.438", "H -1.714 0.847 -1.622", "H 2.030 -0.096 -1.267", "H 0.461 2.780 -1.236", "H 0.841 -3.103 1.282", "H -1.429 -2.372 0.915", "H -0.007 -2.876 -0.966", "H -0.193 0.581 2.175", "H -0.444 2.089 1.726"], "intermediate 1": ["O 0.188 2.061 0.551", "Si 0.063 0.400 0.695", "O 1.368 -0.643 0.756", "O -0.055 0.464 2.407", "O -0.140 0.150 -0.992", "Si 0.605 -0.719 -2.158", "O -1.680 -0.279 0.767", "H 0.186 2.366 -0.368", "H 1.728 -0.771 1.646", "H -0.557 1.213 2.757", "H -0.102 -0.457 -3.438", "H 0.550 -2.180 -1.887", "H 2.028 -0.325 -2.322", "H -2.100 -0.688 -0.010", "H -2.080 -0.593 1.597"], "saddle 2": ["O 0.209 2.014 0.513", "Si 0.007 0.424 0.904", "O 1.242 -0.671 0.812", "O 0.018 0.571 2.579", "O -0.363 0.006 -0.981", "Si 0.495 -0.765 -2.164", "O -1.680 -0.113 0.771", "H 0.161 2.217 -0.432", "H 1.696 -0.832 1.654", "H -0.580 1.232 2.957", "H -0.249 -0.628 -3.442", "H 0.666 -2.209 -1.868", "H 1.825 -0.126 -2.301", "H -1.408 -0.314 -0.350", "H -2.039 -0.808 1.349"], "the products' complex": ["O 1.549 -0.592 0.222", "Si 1.082 0.770 0.980", "O 0.907 2.064 -0.008", "O 2.264 0.986 2.093", "O -0.444 -1.678 -1.276", "Si -1.867 -0.842 -1.545", "O -0.422 0.663 1.622", "H 0.879 -1.034 -0.354", "H 1.661 2.336 -0.553", "H 2.247 1.788 2.637", "H -1.462 0.576 -1.628", "H -2.489 -1.287 -2.815", "H -2.818 -1.054 -0.428", "H -0.478 -2.645 -1.196", "H -0.608 -0.051 2.249"], "saddle 3": ["O 0.155 1.837 -0.353", "Si -0.860 0.749 0.342", "O -0.631 0.265 1.898", "O -2.214 1.699 0.552", "O 0.403 -0.811 -0.225", "Si 1.943 -1.228 -0.581", "O -1.678 -0.308 -0.802", "H 1.034 1.538 -0.627", "H 0.072 -0.387 2.029", "H -2.185 2.343 1.274", "H 2.722 -0.012 -0.951", "H 1.974 -2.180 -1.721", "H 2.609 -1.861 0.588", "H -2.566 -0.669 -0.630", "H -0.779 -0.977 -0.793"]}, "run_times": ["search by a learned potential (OrbMol-v2) plus a model of solvation, 2 runs (12 to 15 atoms): 74 to 1,123 s each on 16 vCPUs (AMD EPYC).", "convergence of saddles, with the descents to their ends, by B3LYP-D4 in C-PCM water, in PySCF, 5 runs (15 atoms): 289 to 611 s each on 4 vCPUs (AMD EPYC, Intel Xeon).", "relaxation of the lowest candidates by B3LYP-D4 in C-PCM water, in PySCF, 7 runs (3 to 15 atoms): 17 to 359 s each on 4 vCPUs (AMD EPYC, Intel Xeon).", "vibrations by B3LYP-D4 in C-PCM water, in PySCF, 6 runs (15 atoms): 113 to 176 s each on 16 vCPUs (AMD EPYC, Intel Xeon).", "def2-TZVPD single points in PySCF, in four functionals in SMD water, and in ωB97M-V also in C-PCM and a vacuum, 11 runs (3 to 15 atoms): 18 to 293 s each on 4 vCPUs (AMD EPYC, Intel Xeon).", "vibrations by B3LYP-D4 in C-PCM water, in PySCF, 4 runs (3 to 12 atoms): 7 to 177 s each on 4 vCPUs (AMD EPYC).", "search by a learned potential (OrbMol-v2) plus a model of solvation, 3 runs (3 to 9 atoms): 10 to 208 s each on 4 vCPUs (AMD EPYC)."]}